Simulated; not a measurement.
{"formula": "Ba(IO3)2", "space_group": "C2/c", "property": "Seebeck coefficient against doping and temperature", "of": {"carriers": "electrons"}, "method": {"name": "Boltzmann equation at a constant relaxation time, on r²SCAN's bands with spin–orbit coupling", "program": "The DFT code and BoltzTraP2 26.3.1", "known_error": "In our only tests with gaps over 1 eV in r²SCAN, on three oxides and TiCoSb, whose gaps reach 2.2 eV, it fell short of all 14 measured coefficients, typically by a third."}, "notes": ["BoltzTraP2 interpolated the bands from 211 k-points that symmetry leaves distinct, and misses further points near the edges by about 1 meV.", "Each mass is that of one parabolic band with as many electrons and the same conductivity or Seebeck coefficient.", "While one sign of carrier conducts, the coefficient depends on how the relaxation time changes with energy, and not on its length. The second set of values has scattering in proportion to the density of states, which in doped crystals missed measurements by more, nearly always falling short, and sometimes had the wrong sign.", "The highest power factor is sought among the dopings of 10¹⁷ to 10²¹ per cm³ that give the coefficient the carriers' own sign, and leave the Fermi level within 0.5 eV of the gap.", "Doping only moves the Fermi level in the static crystal's bands, which is crude at 10²¹ per cm³. Phonon drag and polarons are left out, and whether the crystal can be so doped or so heated isn't calculated.", "The remaining notes are on the crystal's structure and ground state.", "The gap in r²SCAN is typically 20 to 30% too narrow, by our tests."], "caution": "Some of these results are doubtful; see the notes after them.", "structure": {"cell": {"a": 12.508, "b": 8.077, "c": 8.496, "beta": 128.44}, "sites": [["Ba", "4e", 0, 0.1386, 0.25], ["I", "8f", 0.1822, 0.4703, 0.6934], ["O", "8f", 0.0834, 0.3416, 0.0783], ["O", "8f", 0.1465, 0.055, 0.6506], ["O", "8f", 0.1842, 0.3991, 0.4926]], "relaxed_in": "r²SCAN", "starting_structure": "a calculated one from the Materials Project"}, "values": {"net_doping_per_cm3": [1e+18, 1e+19, 1e+20, 1e+21], "seebeck_coefficient_microvolt_per_K": {"300 K": [-609, -412, -222, -65], "600 K": [-689, -491, -294, -106], "900 K": [-724, -526, -328, -132]}, "seebeck_coefficient_with_scattering_by_density_of_states_microvolt_per_K": {"300 K": [-548, -351, -168, -63], "600 K": [-657, -459, -267, -111], "900 K": [-708, -510, -314, -129]}, "seebeck_coefficient_by_axis_microvolt_per_K": {"best conducting": {"300 K": [-620, -423, -232, -75], "600 K": [-702, -504, -307, -116], "900 K": [-735, -537, -339, -140]}, "second": {"300 K": [-590, -393, -200, -19], "600 K": [-649, -450, -252, -51], "900 K": [-678, -479, -280, -79]}, "third": {"300 K": [-566, -368, -174, -22], "600 K": [-634, -436, -239, -59], "900 K": [-676, -478, -280, -96]}}, "conductivity_over_relaxation_time_1e18_per_ohm_m_s": {"300 K": [0.026, 0.26, 2.5, 21], "600 K": [0.023, 0.23, 2.2, 20], "900 K": [0.02, 0.2, 2.0, 18]}, "conductivity_over_relaxation_time_by_axis_1e18_per_ohm_m_s": {"best conducting": {"300 K": [0.054, 0.54, 5.4, 52], "600 K": [0.052, 0.52, 5.2, 50], "900 K": [0.05, 0.5, 4.9, 47]}, "second": {"300 K": [0.019, 0.19, 1.8, 9.7], "600 K": [0.013, 0.13, 1.2, 7.6], "900 K": [0.0095, 0.095, 0.91, 6.2]}, "third": {"300 K": [0.0049, 0.048, 0.43, 1.7], "600 K": [0.0028, 0.028, 0.26, 1.5], "900 K": [0.002, 0.02, 0.19, 1.3]}}, "fermi_level_above_the_conduction_band_bottom_eV": {"300 K": [-0.12, -0.06, 0.01, 0.13], "600 K": [-0.29, -0.17, -0.05, 0.12], "900 K": [-0.49, -0.31, -0.12, 0.1]}, "conductivity_mass_in_electron_masses": {"300 K": [1.1, 1.1, 1.1, 1.3], "600 K": [1.2, 1.2, 1.3, 1.4], "900 K": [1.4, 1.4, 1.4, 1.6]}, "seebeck_mass_in_electron_masses": {"300 K": [2.5, 2.5, 2.5, 2.2], "600 K": [2.3, 2.3, 2.3, 1.9], "900 K": [2.0, 2.0, 2.0, 1.7]}, "highest_power_factor_over_relaxation_time_1e10_W_per_m_K2_s": {"300 K": 14, "600 K": 27, "900 K": 35}, "doping_at_that_power_factor_per_cm3": {"300 K": 3e+20, "600 K": 4e+20, "900 K": 6e+20}, "seebeck_coefficient_at_that_power_factor_microvolt_per_K": {"300 K": -150, "600 K": -173, "900 K": -181}, "gap_of_these_bands_eV": 4.09}, "ground_state": {"method": "r²SCAN", "program": "dft", "energy_above_hull_meV_per_atom": 0, "magnetic_order": "none"}, "notes_on_the_results": {"notes": ["The bands have a gap of 4.09 eV, against a gap of 4.13 eV without spin–orbit coupling.", "Within 0.3 eV of their bottom, the conduction bands have minima at the zone-boundary point k = (0.5, 0.5, 0) (2 valleys). Here k is in the reciprocal axes of the conventional cell. Valleys with a barrier of under 15 meV between them count as one.", "The values without an axis are for grains of all orientations side by side. In so low a symmetry the axes are the conductivity's principal ones, which are found anew at each doping and temperature. It can conduct under 5% as well along the third as it does at best, so the coefficient there is of little use."]}, "run_times": {"this_property": ["r²SCAN+SOC single point with band energies, 3 runs (18 atoms, 3×3×3 k-mesh): from 17 s (bands at 39 k-points) to 1.9 min (bands at 146 k-points) on 16 vCPUs, summing to 2.8 min.", "BoltzTraP2, band interpolation and Boltzmann transport (18 atoms, 20 bands, 211 irreducible k-points): 9 s on 4 vCPUs (AMD EPYC).", "BoltzTraP2, band interpolation and search for valleys (18 atoms, 20 bands, 211 irreducible k-points): 3 s on 4 vCPUs (AMD EPYC).", "Together these used 46 vCPU-minutes."]}}